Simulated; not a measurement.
{"formula": "Ba2Ir3AuSn4", "space_group": "P-4m2", "property": "optical response and colour of a metal", "method": {"name": "r²SCAN", "program": "dft", "known_error": "In our tests on 21 metals, its reflectance near 633 nm missed the measured one by 4 percentage points in the median, but by 19 to 28 in copper, TiN and AuAl₂, and in an earlier test by 38 in VN."}, "notes": ["The spectrum is that of independent particles, without local fields or spin–orbit coupling. The free electrons' damping isn't calculated, but taken as 0.1 eV. The transitions between bands are smeared by 0.1 eV, and their lifetimes, which would smooth peaks and dips, are left out.", "A reflectance is a flat surface's at normal incidence, and the colour is that of its mirror reflection in daylight. They and ε are means over polarisations. The film is free-standing and has that mean ε, and the sunlight is AM1.5G. The sphere is far smaller than the wavelength, and a value for a range is a mean over photon energy.", "The lowest plasmon is taken as the first energy at which ε₁ rises through zero with an ε₂ under 2, or under 5 if that zero is sharp. The strongest peak of energy loss can lie far higher. Over 8 eV ε₁ often grazes zero, so the plasmon can be many eV wide, and another zero could have counted. Its energy hasn't been tested against measurement."], "structure": {"cell": {"a": 4.756, "c": 10.636}, "sites": [["Ba", "2g", 0, 0.5, 0.2464], ["Ir", "1a", 0, 0, 0], ["Ir", "2g", 0, 0.5, 0.6223], ["Au", "1b", 0.5, 0.5, 0], ["Sn", "1c", 0.5, 0.5, 0.5], ["Sn", "1d", 0, 0, 0.5], ["Sn", "2g", 0, 0.5, 0.8724]], "relaxed_in": "r²SCAN", "starting_structure": "a calculated one from the Alexandria database"}, "values": {"unscreened_plasma_energy_of_free_electrons_eV": 3.68, "least_unscreened_plasma_energy_over_polarisations_eV": 2.01, "polarisation_of_plasmon_and_onset": "across c", "lowest_plasmon_eV": 11.69, "interband_onset_eV": null, "reflectance_percent": {"450 nm": 43, "550 nm": 57, "633 nm": 59, "650 nm": 60}, "permittivity_at_633_nm": {"ε1": -6.5, "ε2": 14}, "interband_ε2": {"0.5 eV": 72, "0.75 eV": 53, "1 eV": 33, "1.25 eV": 23, "1.5 eV": 19, "2 eV": 14, "3 eV": 7.1, "5 eV": 6.3}, "plasmonic_quality_−ε1/ε2_at_633_nm": 0.45, "colour_CIELAB": {"L*": 80, "a*": -2, "b*": 12, "C*": 12}, "sunlight_absorbed_by_an_opaque_piece_percent": 39, "daylight_through_a_10_nm_film_percent": 36, "width_of_hyperbolic_range_eV": 0.0, "absorption_of_a_small_sphere_in_water_um2_per_um3": {"400 to 700 nm": 27, "700 to 1350 nm": 6.1}, "mean_interband_ε2_from_800_to_2500_nm": 37}, "ground_state": {"method": "r²SCAN", "program": "dft", "energy_above_hull_meV_per_atom": 73, "magnetic_order": "none"}, "notes_on_the_results": {"notes": ["The free electrons' plasma energy is 3.68 eV (4.3 across c and 2.0 along c). The plasmon is given for light polarised across c, where the crystal conducts best. That polarisation's ε₁ first rises through zero at 3.39 eV, but with an ε₂ of 6.2 that is too damped to count as a plasmon. The lowest zero that is sharp, or has little loss, is the plasmon at 11.69 eV.", "Up to 8 eV, the mean ε₂ of the transitions between bands has a local peak of 7.6 at 5.8 eV. For light polarised across c, the ε₂ of the transitions between bands is already over 1 at 0.3 eV, the lowest energy that is looked at, so no onset is given. A clear window, in which it stays under 1 just above the plasmon, is looked for only where the plasmon lies under 5 eV.", "Between 0.5 and 5 eV, a small sphere of it in water absorbs with its most prominent peak at 3.32 eV, where its cross-section for each volume is 46 μm² per μm³ and ε is −0.34 + 5.1i. The sphere's plasmon needs ε₁ near −3.5 and a small ε₂.", "From 6.05 eV to 6.47 eV, ε₁ is negative for one polarisation and positive for another, and that is the widest of several such stretches. But to count as hyperbolic it has to be larger in size than ε₂ in both, and no such range is 0.05 eV wide. Within that stretch it comes nearest at 6.39 eV, where ε is −0.32 + 7.3i across c and 0.26 + 6.6i along c."]}, "run_times": {"this_property": ["r²SCAN single point with independent-particle optics (10 atoms, 256 k-points, 128-point k-mesh for the optics, 171 bands, k·p interpolation between the k-points): 2.4 min on 4 vCPUs (AMD EPYC)."]}}